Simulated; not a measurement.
{"formula": "RbNi(CN)2Br", "space_group": "I4/mmm", "property": "effective masses", "method": {"name": "r²SCAN without spin–orbit coupling or phonons, as the bare bands' conductivity masses, averaged over each edge's carriers at 300 K", "program": "The DFT code and BoltzTraP2 26.3.1"}, "notes": ["A carrier's mass is the harmonic mean over directions.", "The distance to the next band is the least at one k-point, among the states within 0.1 eV of the edge.", "The masses are averaged over magnetic domains.", "The moments are held in their order, which a real crystal may have lost at 300 K. Another order, even of nearly the same energy, can halve or double a heavy mass.", "The remaining notes are on the crystal's structure and ground state.", "r²SCAN can choose the wrong magnetic order, or give one to a crystal that really has none."], "caution": "Some of these results are doubtful; see the notes after them.", "values": {"electron_mass_mₑ": 6.0, "electron_masses_by_direction_mₑ": {"in the ab plane": 26, "along c": 2.4}, "electron_density_of_states_mass_mₑ": 6.7, "effective_density_of_conduction_states_at_300_K_per_cm3": 4.3e+20, "distance_to_the_next_conduction_band_of_its_spin_eV": 0.56, "hole_mass_mₑ": 1.5, "hole_masses_by_direction_mₑ": {"in the ab plane": 10, "along c": 0.54}, "hole_density_of_states_mass_mₑ": 3.2, "effective_density_of_valence_states_at_300_K_per_cm3": 1.5e+20, "distance_to_the_next_valence_band_of_its_spin_eV": 0.2}, "structure": {"cell": {"a": 7.068, "c": 11.517}, "sites": [["Rb", "4d", 0, 0.5, 0.25], ["Ni", "2a", 0, 0, 0], ["Ni", "2b", 0, 0, 0.5], ["C", "8h", 0.183, 0.183, 0], ["N", "8h", 0.2992, 0.2992, 0], ["Br", "4e", 0, 0, 0.2714]], "relaxed_in": "r²SCAN", "starting_structure": "a calculated one from the Materials Project"}, "ground_state": {"method": "r²SCAN", "program": "dft", "energy_above_hull_meV_per_atom": 178, "magnetic_order": "antiferromagnetic"}, "notes_on_the_results": {"notes": ["The gap of these bands, 1.81 eV, is well under HSE06's, 3.59, but HSE06 can overstate the gaps of such compounds, so either may be the nearer.", "The magnetic cell is twice as large as the crystal's primitive cell. That folds the bands, so the next band can be the same one, brought from another wavevector.", "The remaining notes are on the crystal's structure and ground state.", "Without a U, the gap in r²SCAN of a compound with moments on an open d shell can be several times too narrow."], "on_the_method": {"known_error": "We have no test on magnets or on bands as narrow as its electrons', whose masses depend strongly on the functional, and whose real carriers often hop as small polarons."}}, "run_times": {"this_property": ["r²SCAN single point with band energies, 5 runs (28 atoms, 64 k-points, spin-polarised): from 30 s (bands at 34 k-points) to 3.1 min (bands at 320 k-points) on 16 vCPUs (AMD EPYC), summing to 9.0 min.", "BoltzTraP2, band interpolation and Boltzmann transport (28 atoms, 6 bands, 503 irreducible k-points): 4 s on 4 vCPUs (AMD EPYC).", "Together these used 2.4 vCPU-hours."]}}